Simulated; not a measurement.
{"formula": "LaZnInSe3", "space_group": "Cmcm", "property": "band gap", "method": {"name": "HSE06, without phonons or spin–orbit coupling, but for the values that name the coupling", "program": "dft", "known_error": "In our tests on 150 semiconductors to which it gave 1 to 4 eV, HSE06 missed the measured gap by 0.3 eV on average, and was up to about 1 eV too narrow in ionic ones."}, "notes": ["HSE06's band edges were sought on its k-mesh, at points where the ground state's bands lie at or near their edges, and where its own levels pointed to a narrower gap. So a place that symmetry doesn't fix is usually taken from those bands, and is only rough.", "Coordinates of k are in the reciprocal axes of the conventional cell."], "structure": {"cell": {"a": 4.231, "b": 14.084, "c": 11.422}, "sites": [["La", "4a", 0, 0, 0], ["Zn", "4c", 0, 0.4627, 0.25], ["In", "4c", 0, 0.7517, 0.25], ["Se", "4c", 0, 0.0672, 0.25], ["Se", "8f", 0, 0.363, 0.0755]], "relaxed_in": "r²SCAN+rVV10", "starting_structure": "a calculated one from the Open Quantum Materials Database"}, "values": {"band_gap_eV": 2.07, "gap_type": "indirect", "valence_top_at": "Γ", "conduction_bottom_at": "near k = (0, 0.51, 0)", "least_direct_gap_eV": 2.12, "least_direct_gap_at": "near k = (0, 0.59, 0)", "band_gap_with_spin_orbit_eV": 2.06}, "ground_state": {"method": "r²SCAN+rVV10", "program": "dft", "energy_above_hull_meV_per_atom": 115, "band_gap_eV": 1.66, "magnetic_order": "none"}, "notes_on_the_results": {"notes": ["At their nearest, the two edges' k-points lie 0.23 Å⁻¹ apart.", "The gap with spin–orbit coupling is HSE06's, less the 0.01 eV that the coupling takes from the gap in r²SCAN on this structure."]}, "run_times": {"this_property": ["HSE06 single point with band energies (12 atoms, 24 k-points, bands at 7 k-points): 28 s on 16 vCPUs (AMD EPYC).", "r²SCAN single point, 2 runs (12 atoms): 12 s (24 k-points) and 23 s (108 k-points) on 4 vCPUs (AMD EPYC).", "r²SCAN single point with band energies (12 atoms, 24 k-points, bands at 57 k-points): 8 s on 16 vCPUs (AMD EPYC).", "r²SCAN single point with band energies, 2 runs (12 atoms, 24 k-points): 13 s (bands at 8 k-points) and 18 s (bands at 21 k-points) on 4 vCPUs (AMD EPYC).", "r²SCAN+SOC single point with band energies (12 atoms, 24 k-points, with a search for the band edges over many further k-points): 19 s on 16 vCPUs (AMD EPYC).", "Together these used 19 vCPU-minutes.", "Of these, the runs added for a study of the band edges with spin–orbit coupling (methods run: r²SCAN, r²SCAN+SOC) used 12 vCPU-minutes.", "A calculation may also rest on runs that weren't added for it."]}}